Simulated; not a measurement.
{"material": "amorphous Si₀.₆Be₀.₄O₁.₆ on 4H-SiC", "family": "amorphous insulators on GaN and silicon carbide", "design": {"channel": "4H-SiC", "host": "Si", "guest": "Be", "share": 0.4, "nitrogen": 0}, "what": "one periodic stack of amorphous Si₀.₆Be₀.₄O₁.₆ and 4H-SiC(0001), with two interfaces", "formula": "Be18C120H24O84Si147", "method": "Quenched from the melt with the learned potential PET-MAD, and partly relaxed in r²SCAN with the channel's inner planes held. The barriers use this stack's line-up, HSE06 edges for the channel, and dielectric-dependent PBE0 edges for the vibrating glass. The channel is two mirrored halves, whose backs are capped with hydrogen and face each other across a gap.", "check_against_measurements": {"summary": "Barriers for holes were compared with 18 photoemission values from three groups, mostly of simple oxides on GaN. A change of insulator within one group's values was 0.63 eV off, against 1.03 eV for predicting no change, but among the metal oxides alone it was hardly better than predicting no change. Barriers for electrons failed the same check (1.6 eV off, no better than no change), and oxynitrides, the interface's own dipole and the other properties are unchecked.", "properties": {"barrier for holes": {"bar": "missed, with an error in a change of 0.63 eV, where 0.5 was allowed and predicting no change gives 1.03", "least_change_taken_as_resolved": "0.65 eV"}}, "failed": {"barrier for electrons": "an error in a change of 1.63 eV, against a bar of 0.50 and 1.60 for predicting no change"}}, "known_limit": "Against 12 measured cases on GaN and SiC, ten of this method's conduction edges were within about 0.8 eV, as often high as low. MgO's was about 3 eV too low, and that of an oxide of Al and Ti 1.5 eV too high. So a change in the barrier for electrons between insulators was no better than predicting none.", "caveats": ["By our own rule, a cell is partly crystallised if its cations' strongest Bragg peak is over half a perfect crystal's. Glassy ones have 0.15 to 0.4 of it, and some lie between.", "The hybrid's gaps of these glasses can miss those of real films by about 2 eV either way. Silica's is 9.9 eV against a measured 8.9 (Afanas'ev and Stesmans, 2000), and MgO's barriers on GaN are 2.3 eV for holes and 0.1 for electrons, against a measured 1.2 and 2.8 (Supardan and colleagues, 2019)."], "against_photoemission": "This very pair wasn't compared. In the check's SiO₂ on 4H-SiC, the insulator's conduction edge over the channel's valence edge is 0.13 eV above one group's measured value, and the barrier for holes is 0.88 eV above one group's measured value. This design may miss by another amount.", "quench_ps": 13.8, "partly_crystallised": false, "strongest_bragg_peak_of_the_cations": 0.254, "barriers_ev": {"electrons": 2.47, "holes": 3.663}, "r2scan_gap_at_one_k_point_ev": 2.521, "largest_force_left_ev_angstrom": 0.049, "structure_from_learned_potential": {"lattice_angstrom": [[9.228, 5.328, 0.0], [-9.228, 5.328, 0.0], [0.0, 0.0, 46.765]], "sites_fractional": [["Si", 0.0066, 0.5071, 0.5854], ["Si", 0.1681, 0.8354, 0.585], ["Si", 0.0006, 0.0027, 0.5868], ["Si", 0.1706, 0.3358, 0.5862], ["Si", 0.3341, 0.6719, 0.5854], ["Si", 0.3319, 0.1718, 0.5866], ["Si", 0.5044, 0.5098, 0.5861], ["Si", 0.6674, 0.8397, 0.5856], ["Si", 0.4966, 0.0094, 0.5861], ["Si", 0.6762, 0.3391, 0.5863], ["Si", 0.836, 0.6665, 0.587], ["Si", 0.8309, 0.1628, 0.5878], ["C", 0.1693, 0.6704, 0.5708], ["C", 0.33, 0.0057, 0.5721], ["C", 0.1679, 0.1697, 0.5724], ["C", 0.3354, 0.5043, 0.5726], ["C", 0.4999, 0.8397, 0.573], ["C", 0.5033, 0.3378, 0.5745], ["C", 0.6713, 0.6727, 0.573], ["C", 0.8349, 0.0027, 0.5722], ["C", 0.6695, 0.17, 0.573], ["C", 0.8384, 0.504, 0.5719], ["C", 0.9999, 0.8345, 0.5734], ["C", 0.0001, 0.3336, 0.5748], ["Si", 0.167, 0.6673, 0.5314], ["Si", 0.3324, 0.0011, 0.532], ["Si", 0.1669, 0.1669, 0.5322], ["Si", 0.3336, 0.5007, 0.5322], ["Si", 0.4998, 0.8346, 0.5324], ["Si", 0.5004, 0.3338, 0.5328], ["Si", 0.6678, 0.6679, 0.5324], ["Si", 0.8335, 0.0006, 0.5323], ["Si", 0.6676, 0.1672, 0.5325], ["Si", 0.8344, 0.5009, 0.532], ["Si", 0.9995, 0.8332, 0.5326], ["Si", 0.9995, 0.3328, 0.5329], ["C", 0.1667, 0.5, 0.5188], ["C", 0.3333, 0.8333, 0.5188], ["C", 0.1667, 1.0, 0.5188], ["C", 0.3333, 0.3333, 0.5188], ["C", 0.5, 0.6667, 0.5188], ["C", 0.5, 0.1667, 0.5188], ["C", 0.6667, 0.5, 0.5188], ["C", 0.8333, 0.8333, 0.5188], ["C", 0.6667, 1.0, 0.5188], ["C", 0.8333, 0.3333, 0.5188], ["C", 0.0, 0.6667, 0.5188], ["C", 0.0, 0.1667, 0.5188], ["Si", 0.1667, 0.5, 0.4783], ["Si", 0.3333, 0.8333, 0.4783], ["Si", 0.1667, 1.0, 0.4783], ["Si", 0.3333, 0.3333, 0.4783], ["Si", 0.5, 0.6667, 0.4783], ["Si", 0.5, 0.1667, 0.4783], ["Si", 0.6667, 0.5, 0.4783], ["Si", 0.8333, 0.8333, 0.4783], ["Si", 0.6667, 1.0, 0.4783], ["Si", 0.8333, 0.3333, 0.4783], ["Si", 0.0, 0.6667, 0.4783], ["Si", 0.0, 0.1667, 0.4783], ["C", 0.1667, 0.6667, 0.4648], ["C", 0.3333, 0.0, 0.4648], ["C", 0.1667, 0.1667, 0.4648], ["C", 0.3333, 0.5, 0.4648], ["C", 0.5, 0.8333, 0.4648], ["C", 0.5, 0.3333, 0.4648], ["C", 0.6667, 0.6667, 0.4648], ["C", 0.8333, 0.0, 0.4648], ["C", 0.6667, 0.1667, 0.4648], ["C", 0.8333, 0.5, 0.4648], ["C", 0.0, 0.8333, 0.4648], ["C", 0.0, 0.3333, 0.4648], ["Si", 0.1667, 0.6667, 0.4245], ["Si", 0.3333, 0.0, 0.4245], ["Si", 0.1667, 0.1667, 0.4245], ["Si", 0.3333, 0.5, 0.4245], ["Si", 0.5, 0.8333, 0.4245], ["Si", 0.5, 0.3333, 0.4245], ["Si", 0.6667, 0.6667, 0.4245], ["Si", 0.8333, 0.0, 0.4245], ["Si", 0.6667, 0.1667, 0.4245], ["Si", 0.8333, 0.5, 0.4245], ["Si", 0.0, 0.8333, 0.4245], ["Si", 0.0, 0.3333, 0.4245], ["C", 1.0, 0.5, 0.4111], ["C", 0.1667, 0.8333, 0.4111], ["C", 0.0, 0.0, 0.4111], ["C", 0.1667, 0.3333, 0.4111], ["C", 0.3333, 0.6667, 0.4111], ["C", 0.3333, 0.1667, 0.4111], ["C", 0.5, 0.5, 0.4111], ["C", 0.6667, 0.8333, 0.4111], ["C", 0.5, 1.0, 0.4111], ["C", 0.6667, 0.3333, 0.4111], ["C", 0.8333, 0.6667, 0.4111], ["C", 0.8333, 0.1667, 0.4111], ["Si", 1.0, 0.5, 0.3706], ["Si", 0.1667, 0.8333, 0.3706], ["Si", 0.0, 0.0, 0.3706], ["Si", 0.1667, 0.3333, 0.3706], ["Si", 0.3333, 0.6667, 0.3706], ["Si", 0.3333, 0.1667, 0.3706], ["Si", 0.5, 0.5, 0.3706], ["Si", 0.6667, 0.8333, 0.3706], ["Si", 0.5, 1.0, 0.3706], ["Si", 0.6667, 0.3333, 0.3706], ["Si", 0.8333, 0.6667, 0.3706], ["Si", 0.8333, 0.1667, 0.3706], ["C", 0.1667, 0.6667, 0.3571], ["C", 0.3333, 0.0, 0.3571], ["C", 0.1667, 0.1667, 0.3571], ["C", 0.3333, 0.5, 0.3571], ["C", 0.5, 0.8333, 0.3571], ["C", 0.5, 0.3333, 0.3571], ["C", 0.6667, 0.6667, 0.3571], ["C", 0.8333, 0.0, 0.3571], ["C", 0.6667, 0.1667, 0.3571], ["C", 0.8333, 0.5, 0.3571], ["C", 0.0, 0.8333, 0.3571], ["C", 0.0, 0.3333, 0.3571], ["H", 0.1667, 0.6667, 0.3343], ["H", 0.3333, 0.0, 0.3343], ["H", 0.1667, 0.1667, 0.3343], ["H", 0.3333, 0.5, 0.3343], ["H", 0.5, 0.8333, 0.3343], ["H", 0.5, 0.3333, 0.3343], ["H", 0.6667, 0.6667, 0.3343], ["H", 0.8333, 0.0, 0.3343], ["H", 0.6667, 0.1667, 0.3343], ["H", 0.8333, 0.5, 0.3343], ["H", 0.0, 0.8333, 0.3343], ["H", 0.0, 0.3333, 0.3343], ["Si", 0.0008, 0.5032, 0.0004], ["Si", 0.1658, 0.8346, 0.0009], ["Si", 0.9972, 0.0016, 0.0013], ["Si", 0.1611, 0.329, 0.0015], ["Si", 0.3367, 0.6716, 0.0006], ["Si", 0.3287, 0.1667, 0.9996], ["Si", 0.4878, 0.4927, 0.9974], ["Si", 0.6643, 0.8371, 0.9997], ["Si", 0.4964, 0.9995, 0.0017], ["Si", 0.664, 0.3324, 0.9965], ["Si", 0.8354, 0.6667, 0.9987], ["Si", 0.8308, 0.1675, 0.002], ["C", 0.1689, 0.6686, 0.0138], ["C", 0.331, 0.0016, 0.0135], ["C", 0.164, 0.1663, 0.0149], ["C", 0.3287, 0.4998, 0.0129], ["C", 0.4994, 0.8344, 0.0149], ["C", 0.4997, 0.3344, 0.0118], ["C", 0.6624, 0.6643, 0.0099], ["C", 0.8296, 0.9995, 0.0145], ["C", 0.664, 0.1688, 0.0128], ["C", 0.83, 0.4978, 0.0125], ["C", 0.9977, 0.8343, 0.0136], ["C", 0.9986, 0.3354, 0.014], ["Si", 0.1674, 0.667, 0.0541], ["Si", 0.3326, 0.0003, 0.0539], ["Si", 0.1664, 0.1665, 0.0544], ["Si", 0.3326, 0.4999, 0.0537], ["Si", 0.4999, 0.8334, 0.0545], ["Si", 0.5008, 0.3342, 0.0529], ["Si", 0.6658, 0.6657, 0.0526], ["Si", 0.8324, 0.9995, 0.0543], ["Si", 0.6662, 0.1678, 0.0537], ["Si", 0.8319, 0.499, 0.0533], ["Si", 0.9995, 0.8335, 0.0539], ["Si", 0.0001, 0.3341, 0.0542], ["C", 0.1667, 0.5, 0.0672], ["C", 0.3333, 0.8333, 0.0672], ["C", 0.1667, 1.0, 0.0672], ["C", 0.3333, 0.3333, 0.0672], ["C", 0.5, 0.6667, 0.0672], ["C", 0.5, 0.1667, 0.0672], ["C", 0.6667, 0.5, 0.0672], ["C", 0.8333, 0.8333, 0.0672], ["C", 0.6667, 1.0, 0.0672], ["C", 0.8333, 0.3333, 0.0672], ["C", 0.0, 0.6667, 0.0672], ["C", 0.0, 0.1667, 0.0672], ["Si", 0.1667, 0.5, 0.1077], ["Si", 0.3333, 0.8333, 0.1077], ["Si", 0.1667, 1.0, 0.1077], ["Si", 0.3333, 0.3333, 0.1077], ["Si", 0.5, 0.6667, 0.1077], ["Si", 0.5, 0.1667, 0.1077], ["Si", 0.6667, 0.5, 0.1077], ["Si", 0.8333, 0.8333, 0.1077], ["Si", 0.6667, 1.0, 0.1077], ["Si", 0.8333, 0.3333, 0.1077], ["Si", 0.0, 0.6667, 0.1077], ["Si", 0.0, 0.1667, 0.1077], ["C", 0.1667, 0.6667, 0.1212], ["C", 0.3333, 0.0, 0.1212], ["C", 0.1667, 0.1667, 0.1212], ["C", 0.3333, 0.5, 0.1212], ["C", 0.5, 0.8333, 0.1212], ["C", 0.5, 0.3333, 0.1212], ["C", 0.6667, 0.6667, 0.1212], ["C", 0.8333, 0.0, 0.1212], ["C", 0.6667, 0.1667, 0.1212], ["C", 0.8333, 0.5, 0.1212], ["C", 0.0, 0.8333, 0.1212], ["C", 0.0, 0.3333, 0.1212], ["Si", 0.1667, 0.6667, 0.1615], ["Si", 0.3333, 0.0, 0.1615], ["Si", 0.1667, 0.1667, 0.1615], ["Si", 0.3333, 0.5, 0.1615], ["Si", 0.5, 0.8333, 0.1615], ["Si", 0.5, 0.3333, 0.1615], ["Si", 0.6667, 0.6667, 0.1615], ["Si", 0.8333, 0.0, 0.1615], ["Si", 0.6667, 0.1667, 0.1615], ["Si", 0.8333, 0.5, 0.1615], ["Si", 0.0, 0.8333, 0.1615], ["Si", 0.0, 0.3333, 0.1615], ["C", 1.0, 0.5, 0.1749], ["C", 0.1667, 0.8333, 0.1749], ["C", 0.0, 0.0, 0.1749], ["C", 0.1667, 0.3333, 0.1749], ["C", 0.3333, 0.6667, 0.1749], ["C", 0.3333, 0.1667, 0.1749], ["C", 0.5, 0.5, 0.1749], ["C", 0.6667, 0.8333, 0.1749], ["C", 0.5, 1.0, 0.1749], ["C", 0.6667, 0.3333, 0.1749], ["C", 0.8333, 0.6667, 0.1749], ["C", 0.8333, 0.1667, 0.1749], ["Si", 1.0, 0.5, 0.2154], ["Si", 0.1667, 0.8333, 0.2154], ["Si", 0.0, 0.0, 0.2154], ["Si", 0.1667, 0.3333, 0.2154], ["Si", 0.3333, 0.6667, 0.2154], ["Si", 0.3333, 0.1667, 0.2154], ["Si", 0.5, 0.5, 0.2154], ["Si", 0.6667, 0.8333, 0.2154], ["Si", 0.5, 1.0, 0.2154], ["Si", 0.6667, 0.3333, 0.2154], ["Si", 0.8333, 0.6667, 0.2154], ["Si", 0.8333, 0.1667, 0.2154], ["C", 0.1667, 0.6667, 0.2288], ["C", 0.3333, 0.0, 0.2288], ["C", 0.1667, 0.1667, 0.2288], ["C", 0.3333, 0.5, 0.2288], ["C", 0.5, 0.8333, 0.2288], ["C", 0.5, 0.3333, 0.2288], ["C", 0.6667, 0.6667, 0.2288], ["C", 0.8333, 0.0, 0.2288], ["C", 0.6667, 0.1667, 0.2288], ["C", 0.8333, 0.5, 0.2288], ["C", 0.0, 0.8333, 0.2288], ["C", 0.0, 0.3333, 0.2288], ["H", 0.1667, 0.6667, 0.2517], ["H", 0.3333, 0.0, 0.2517], ["H", 0.1667, 0.1667, 0.2517], ["H", 0.3333, 0.5, 0.2517], ["H", 0.5, 0.8333, 0.2517], ["H", 0.5, 0.3333, 0.2517], ["H", 0.6667, 0.6667, 0.2517], ["H", 0.8333, 0.0, 0.2517], ["H", 0.6667, 0.1667, 0.2517], ["H", 0.8333, 0.5, 0.2517], ["H", 0.0, 0.8333, 0.2517], ["H", 0.0, 0.3333, 0.2517], ["Si", 0.7781, 0.4981, 0.6425], ["O", 0.1871, 0.687, 0.6674], ["Si", 0.5107, 0.8594, 0.9504], ["O", 0.0463, 0.8898, 0.6667], ["Si", 0.5628, 0.0894, 0.6812], ["O", 0.6472, 0.1899, 0.8238], ["O", 0.3557, 0.629, 0.792], ["O", 0.5107, 0.3071, 0.9134], ["O", 0.7947, 0.076, 0.7714], ["O", 0.9693, 0.1597, 0.9201], ["O", 0.669, 0.1788, 0.9096], ["O", 0.0041, 0.0125, 0.6205], ["Be", 0.3961, 0.0789, 0.6391], ["O", 0.7456, 0.8719, 0.8934], ["O", 0.5713, 0.0778, 0.7156], ["Si", 0.9814, 0.1606, 0.9532], ["Si", 0.8368, 0.3735, 0.6903], ["Be", 0.9164, 0.5958, 0.8966], ["O", 0.593, 0.683, 0.6713], ["Be", 0.0839, 0.1468, 0.9049], ["O", 0.482, 0.0368, 0.6192], ["O", 0.427, 0.6141, 0.727], ["O", 0.6059, 0.9764, 0.8646], ["O", 0.7259, 0.8389, 0.8382], ["O", 0.0279, 0.1696, 0.7902], ["Be", 0.2966, 0.2873, 0.95], ["O", 0.8141, 0.1358, 0.6231], ["Be", 0.8816, 0.8656, 0.8894], ["O", 0.5131, 0.8554, 0.7576], ["O", 0.3173, 0.1285, 0.8742], ["O", 0.1385, 0.1166, 0.8342], ["O", 0.4876, 0.6862, 0.8664], ["Si", 0.6593, 0.2718, 0.7948], ["Be", 0.9426, 0.2308, 0.7728], ["O", 0.4907, 0.9822, 0.9671], ["O", 0.1011, 0.7853, 0.7128], ["Si", 0.4145, 0.5196, 0.7956], ["O", 0.8089, 0.4066, 0.7227], ["O", 0.0109, 0.5265, 0.9658], ["O", 0.2927, 0.3796, 0.8132], ["Si", 0.1566, 0.0279, 0.8603], ["O", 0.6438, 0.4785, 0.6617], ["O", 0.5498, 0.3341, 0.7912], ["O", 0.3723, 0.3994, 0.6642], ["Be", 0.3471, 0.4589, 0.7331], ["O", 0.5829, 0.6058, 0.8054], ["O", 0.1331, 0.1645, 0.6673], ["Si", 0.077, 0.3919, 0.7184], ["O", 0.6988, 0.2491, 0.6742], ["O", 0.5136, 0.8876, 0.9176], ["O", 0.3658, 0.8112, 0.7097], ["Si", 0.6547, 0.3115, 0.9255], ["O", 0.1443, 0.3014, 0.9656], ["Be", 0.0466, 0.4675, 0.8664], ["O", 0.3934, 0.41, 0.8746], ["O", 0.2444, 0.2404, 0.917], ["Si", 0.7257, 0.9885, 0.6424], ["O", 0.3156, 0.6724, 0.6204], ["Si", 0.1764, 0.6794, 0.6335], ["Si", 0.9592, 0.7122, 0.8525], ["Be", 0.6047, 0.0395, 0.8343], ["O", 0.0341, 0.6819, 0.9185], ["O", 0.0834, 0.0307, 0.7166], ["O", 0.0323, 0.5351, 0.6203], ["O", 0.5828, 0.1347, 0.7688], ["Si", 0.7456, 0.741, 0.8139], ["O", 0.4358, 0.4673, 0.963], ["O", 0.2059, 0.5119, 0.8681], ["Si", 0.1837, 0.2097, 0.8057], ["O", 0.7077, 0.359, 0.6207], ["O", 0.9913, 0.3452, 0.7495], ["O", 0.3248, 0.1786, 0.6243], ["O", 0.1968, 0.3364, 0.7185], ["Be", 0.8163, 0.3054, 0.8929], ["O", 0.6625, 0.8524, 0.6203], ["Be", 0.8889, 0.0079, 0.784], ["O", 0.5548, 0.9311, 0.8054], ["Si", 0.1954, 0.7158, 0.7013], ["O", 0.8672, 0.6687, 0.9643], ["O", 0.6497, 0.8631, 0.712], ["O", 0.8767, 0.7218, 0.8814], ["Si", 0.4864, 0.7818, 0.7238], ["O", 0.1886, 0.332, 0.6209], ["O", 0.3185, 0.1751, 0.9658], ["Be", 0.0099, 0.9954, 0.6528], ["O", 0.8185, 0.3692, 0.7822], ["Be", 0.5351, 0.1602, 0.7357], ["O", 0.844, 0.7821, 0.7048], ["O", 0.1436, 0.5641, 0.7183], ["Be", 0.3909, 0.5662, 0.9457], ["O", 0.4031, 0.4306, 0.7639], ["O", 0.4139, 0.0761, 0.6706], ["O", 0.8249, 0.9509, 0.6653], ["Be", 0.8678, 0.394, 0.7509], ["O", 0.1531, 0.8153, 0.9664], ["O", 0.1106, 0.8682, 0.8488], ["Si", 0.4187, 0.2817, 0.7679], ["O", 0.1774, 0.822, 0.62], ["O", 0.662, 0.3237, 0.9608], ["Be", 0.4521, 0.7841, 0.7892], ["Be", 0.5973, 0.0192, 0.8983], ["O", 0.8333, 0.643, 0.6221], ["O", 0.9865, 0.5852, 0.8635], ["Si", 0.6228, 0.0082, 0.774], ["Si", 0.7298, 0.814, 0.6886], ["O", 0.8498, 0.68, 0.8255], ["Si", 0.531, 0.5307, 0.6546], ["O", 0.9875, 0.0208, 0.9666], ["O", 0.6048, 0.9815, 0.6638], ["O", 0.85, 0.1749, 0.9673], ["Si", 0.0244, 0.8756, 0.7003], ["O", 0.648, 0.8506, 0.9648], ["O", 0.8248, 0.8516, 0.788], ["O", 0.5114, 0.5344, 0.6204], ["O", 0.7977, 0.435, 0.9087], ["O", 0.9229, 0.3192, 0.8726], ["Si", 0.3743, 0.2766, 0.8936], ["Si", 0.2531, 0.2679, 0.6443], ["Si", 0.3544, 0.5421, 0.8813], ["O", 0.8895, 0.5072, 0.6674], ["O", 0.2687, 0.1631, 0.783], ["O", 0.3658, 0.5608, 0.9155], ["O", 0.4504, 0.2382, 0.7378], ["Si", 0.016, 0.6725, 0.9514], ["Be", 0.145, 0.1717, 0.7011], ["O", 0.0404, 0.0121, 0.8852], ["Si", 0.638, 0.8355, 0.8672], ["O", 0.962, 0.3236, 0.6927], ["O", 0.3744, 0.6918, 0.9641]]}, "structure_after_r2scan": {"lattice_angstrom": [[9.228, 5.328, 0.0], [-9.228, 5.328, 0.0], [0.0, 0.0, 46.765]], "sites_fractional": [["Si", 0.0065, 0.5046, 0.5852], ["Si", 0.1687, 0.8329, 0.585], ["Si", 0.0011, 0.0, 0.5866], ["Si", 0.1711, 0.3333, 0.5862], ["Si", 0.3348, 0.6692, 0.5851], ["Si", 0.3328, 0.1694, 0.5863], ["Si", 0.5047, 0.507, 0.5859], ["Si", 0.6679, 0.837, 0.5854], ["Si", 0.4977, 0.0068, 0.586], ["Si", 0.6765, 0.3365, 0.586], ["Si", 0.836, 0.6638, 0.5869], ["Si", 0.8312, 0.1603, 0.5877], ["C", 0.1698, 0.6683, 0.5707], ["C", 0.3307, 0.0032, 0.5722], ["C", 0.1683, 0.1676, 0.5724], ["C", 0.3357, 0.5019, 0.5727], ["C", 0.5005, 0.8375, 0.573], ["C", 0.5041, 0.336, 0.5745], ["C", 0.6714, 0.6703, 0.5731], ["C", 0.8355, 0.0004, 0.5722], ["C", 0.67, 0.1679, 0.5729], ["C", 0.8385, 0.5019, 0.5718], ["C", 0.0005, 0.8322, 0.5735], ["C", 0.0007, 0.3316, 0.5749], ["Si", 0.167, 0.667, 0.5314], ["Si", 0.3323, 0.0006, 0.5321], ["Si", 0.167, 0.1665, 0.5322], ["Si", 0.3336, 0.5003, 0.5323], ["Si", 0.4999, 0.8343, 0.5324], ["Si", 0.5005, 0.3334, 0.5328], ["Si", 0.668, 0.6676, 0.5324], ["Si", 0.8336, 0.0002, 0.5323], ["Si", 0.6677, 0.1667, 0.5325], ["Si", 0.8345, 0.5006, 0.532], ["Si", 0.9996, 0.8327, 0.5327], ["Si", 0.9995, 0.3323, 0.533], ["C", 0.1667, 0.5, 0.5188], ["C", 0.3333, 0.8333, 0.5188], ["C", 0.1667, 1.0, 0.5188], ["C", 0.3333, 0.3333, 0.5188], ["C", 0.5, 0.6667, 0.5188], ["C", 0.5, 0.1667, 0.5188], ["C", 0.6667, 0.5, 0.5188], ["C", 0.8333, 0.8333, 0.5188], ["C", 0.6667, 1.0, 0.5188], ["C", 0.8333, 0.3333, 0.5188], ["C", 0.0, 0.6667, 0.5188], ["C", 0.0, 0.1667, 0.5188], ["Si", 0.1667, 0.5, 0.4783], ["Si", 0.3333, 0.8333, 0.4783], ["Si", 0.1667, 1.0, 0.4783], ["Si", 0.3333, 0.3333, 0.4783], ["Si", 0.5, 0.6667, 0.4783], ["Si", 0.5, 0.1667, 0.4783], ["Si", 0.6667, 0.5, 0.4783], ["Si", 0.8333, 0.8333, 0.4783], ["Si", 0.6667, 1.0, 0.4783], ["Si", 0.8333, 0.3333, 0.4783], ["Si", 0.0, 0.6667, 0.4783], ["Si", 0.0, 0.1667, 0.4783], ["C", 0.1667, 0.6667, 0.4648], ["C", 0.3333, 0.0, 0.4648], ["C", 0.1667, 0.1667, 0.4648], ["C", 0.3333, 0.5, 0.4648], ["C", 0.5, 0.8333, 0.4648], ["C", 0.5, 0.3333, 0.4648], ["C", 0.6667, 0.6667, 0.4648], ["C", 0.8333, 0.0, 0.4648], ["C", 0.6667, 0.1667, 0.4648], ["C", 0.8333, 0.5, 0.4648], ["C", 0.0, 0.8333, 0.4648], ["C", 0.0, 0.3333, 0.4648], ["Si", 0.1667, 0.6667, 0.4245], ["Si", 0.3333, 0.0, 0.4245], ["Si", 0.1667, 0.1667, 0.4245], ["Si", 0.3333, 0.5, 0.4245], ["Si", 0.5, 0.8333, 0.4245], ["Si", 0.5, 0.3333, 0.4245], ["Si", 0.6667, 0.6667, 0.4245], ["Si", 0.8333, 0.0, 0.4245], ["Si", 0.6667, 0.1667, 0.4245], ["Si", 0.8333, 0.5, 0.4245], ["Si", 0.0, 0.8333, 0.4245], ["Si", 0.0, 0.3333, 0.4245], ["C", 1.0, 0.5, 0.4111], ["C", 0.1667, 0.8333, 0.4111], ["C", 0.0, 0.0, 0.4111], ["C", 0.1667, 0.3333, 0.4111], ["C", 0.3333, 0.6667, 0.4111], ["C", 0.3333, 0.1667, 0.4111], ["C", 0.5, 0.5, 0.4111], ["C", 0.6667, 0.8333, 0.4111], ["C", 0.5, 1.0, 0.4111], ["C", 0.6667, 0.3333, 0.4111], ["C", 0.8333, 0.6667, 0.4111], ["C", 0.8333, 0.1667, 0.4111], ["Si", 1.0, 0.5, 0.3706], ["Si", 0.1667, 0.8333, 0.3706], ["Si", 0.0, 0.0, 0.3706], ["Si", 0.1667, 0.3333, 0.3706], ["Si", 0.3333, 0.6667, 0.3706], ["Si", 0.3333, 0.1667, 0.3706], ["Si", 0.5, 0.5, 0.3706], ["Si", 0.6667, 0.8333, 0.3706], ["Si", 0.5, 1.0, 0.3706], ["Si", 0.6667, 0.3333, 0.3706], ["Si", 0.8333, 0.6667, 0.3706], ["Si", 0.8333, 0.1667, 0.3706], ["C", 0.1667, 0.6667, 0.3571], ["C", 0.3333, 0.0, 0.3571], ["C", 0.1667, 0.1667, 0.3571], ["C", 0.3333, 0.5, 0.3571], ["C", 0.5, 0.8333, 0.3571], ["C", 0.5, 0.3333, 0.3571], ["C", 0.6667, 0.6667, 0.3571], ["C", 0.8333, 0.0, 0.3571], ["C", 0.6667, 0.1667, 0.3571], ["C", 0.8333, 0.5, 0.3571], ["C", 0.0, 0.8333, 0.3571], ["C", 0.0, 0.3333, 0.3571], ["H", 0.1667, 0.6667, 0.3343], ["H", 0.3333, 0.0, 0.3343], ["H", 0.1667, 0.1667, 0.3343], ["H", 0.3333, 0.5, 0.3343], ["H", 0.5, 0.8333, 0.3343], ["H", 0.5, 0.3333, 0.3343], ["H", 0.6667, 0.6667, 0.3343], ["H", 0.8333, 0.0, 0.3343], ["H", 0.6667, 0.1667, 0.3343], ["H", 0.8333, 0.5, 0.3343], ["H", 0.0, 0.8333, 0.3343], ["H", 0.0, 0.3333, 0.3343], ["Si", 0.0002, 0.5008, 0.0004], ["Si", 0.1653, 0.8325, 0.0006], ["Si", 0.997, 0.9994, 0.0013], ["Si", 0.1607, 0.3269, 0.0013], ["Si", 0.3359, 0.6688, 0.0007], ["Si", 0.329, 0.1643, 0.9997], ["Si", 0.4879, 0.4905, 0.9974], ["Si", 0.6644, 0.835, 0.9998], ["Si", 0.4958, 0.9969, 0.0013], ["Si", 0.6636, 0.3295, 0.9967], ["Si", 0.8351, 0.6647, 0.9985], ["Si", 0.8308, 0.1655, 0.0016], ["C", 0.1685, 0.6667, 0.0138], ["C", 0.3309, 0.9992, 0.0133], ["C", 0.1642, 0.1645, 0.0148], ["C", 0.3283, 0.4976, 0.0128], ["C", 0.499, 0.8323, 0.0148], ["C", 0.4997, 0.3324, 0.0118], ["C", 0.6625, 0.6626, 0.0097], ["C", 0.8296, 0.9978, 0.0144], ["C", 0.6636, 0.166, 0.0125], ["C", 0.8294, 0.4958, 0.0125], ["C", 0.9976, 0.8325, 0.0134], ["C", 0.9982, 0.3336, 0.0138], ["Si", 0.1675, 0.6667, 0.054], ["Si", 0.3325, 0.9998, 0.0538], ["Si", 0.1663, 0.1661, 0.0543], ["Si", 0.3323, 0.4994, 0.0537], ["Si", 0.4997, 0.8331, 0.0544], ["Si", 0.5008, 0.3338, 0.0529], ["Si", 0.6658, 0.6653, 0.0526], ["Si", 0.8323, 0.9992, 0.0542], ["Si", 0.6661, 0.1671, 0.0535], ["Si", 0.8317, 0.4986, 0.0532], ["Si", 0.9995, 0.8333, 0.0538], ["Si", 0.0, 0.3338, 0.0541], ["C", 0.1667, 0.5, 0.0672], ["C", 0.3333, 0.8333, 0.0672], ["C", 0.1667, 1.0, 0.0672], ["C", 0.3333, 0.3333, 0.0672], ["C", 0.5, 0.6667, 0.0672], ["C", 0.5, 0.1667, 0.0672], ["C", 0.6667, 0.5, 0.0672], ["C", 0.8333, 0.8333, 0.0672], ["C", 0.6667, 1.0, 0.0672], ["C", 0.8333, 0.3333, 0.0672], ["C", 0.0, 0.6667, 0.0672], ["C", 0.0, 0.1667, 0.0672], ["Si", 0.1667, 0.5, 0.1077], ["Si", 0.3333, 0.8333, 0.1077], ["Si", 0.1667, 1.0, 0.1077], ["Si", 0.3333, 0.3333, 0.1077], ["Si", 0.5, 0.6667, 0.1077], ["Si", 0.5, 0.1667, 0.1077], ["Si", 0.6667, 0.5, 0.1077], ["Si", 0.8333, 0.8333, 0.1077], ["Si", 0.6667, 1.0, 0.1077], ["Si", 0.8333, 0.3333, 0.1077], ["Si", 0.0, 0.6667, 0.1077], ["Si", 0.0, 0.1667, 0.1077], ["C", 0.1667, 0.6667, 0.1212], ["C", 0.3333, 0.0, 0.1212], ["C", 0.1667, 0.1667, 0.1212], ["C", 0.3333, 0.5, 0.1212], ["C", 0.5, 0.8333, 0.1212], ["C", 0.5, 0.3333, 0.1212], ["C", 0.6667, 0.6667, 0.1212], ["C", 0.8333, 0.0, 0.1212], ["C", 0.6667, 0.1667, 0.1212], ["C", 0.8333, 0.5, 0.1212], ["C", 0.0, 0.8333, 0.1212], ["C", 0.0, 0.3333, 0.1212], ["Si", 0.1667, 0.6667, 0.1615], ["Si", 0.3333, 0.0, 0.1615], ["Si", 0.1667, 0.1667, 0.1615], ["Si", 0.3333, 0.5, 0.1615], ["Si", 0.5, 0.8333, 0.1615], ["Si", 0.5, 0.3333, 0.1615], ["Si", 0.6667, 0.6667, 0.1615], ["Si", 0.8333, 0.0, 0.1615], ["Si", 0.6667, 0.1667, 0.1615], ["Si", 0.8333, 0.5, 0.1615], ["Si", 0.0, 0.8333, 0.1615], ["Si", 0.0, 0.3333, 0.1615], ["C", 1.0, 0.5, 0.1749], ["C", 0.1667, 0.8333, 0.1749], ["C", 0.0, 0.0, 0.1749], ["C", 0.1667, 0.3333, 0.1749], ["C", 0.3333, 0.6667, 0.1749], ["C", 0.3333, 0.1667, 0.1749], ["C", 0.5, 0.5, 0.1749], ["C", 0.6667, 0.8333, 0.1749], ["C", 0.5, 1.0, 0.1749], ["C", 0.6667, 0.3333, 0.1749], ["C", 0.8333, 0.6667, 0.1749], ["C", 0.8333, 0.1667, 0.1749], ["Si", 1.0, 0.5, 0.2154], ["Si", 0.1667, 0.8333, 0.2154], ["Si", 0.0, 0.0, 0.2154], ["Si", 0.1667, 0.3333, 0.2154], ["Si", 0.3333, 0.6667, 0.2154], ["Si", 0.3333, 0.1667, 0.2154], ["Si", 0.5, 0.5, 0.2154], ["Si", 0.6667, 0.8333, 0.2154], ["Si", 0.5, 1.0, 0.2154], ["Si", 0.6667, 0.3333, 0.2154], ["Si", 0.8333, 0.6667, 0.2154], ["Si", 0.8333, 0.1667, 0.2154], ["C", 0.1667, 0.6667, 0.2288], ["C", 0.3333, 0.0, 0.2288], ["C", 0.1667, 0.1667, 0.2288], ["C", 0.3333, 0.5, 0.2288], ["C", 0.5, 0.8333, 0.2288], ["C", 0.5, 0.3333, 0.2288], ["C", 0.6667, 0.6667, 0.2288], ["C", 0.8333, 0.0, 0.2288], ["C", 0.6667, 0.1667, 0.2288], ["C", 0.8333, 0.5, 0.2288], ["C", 0.0, 0.8333, 0.2288], ["C", 0.0, 0.3333, 0.2288], ["H", 0.1667, 0.6667, 0.2517], ["H", 0.3333, 0.0, 0.2517], ["H", 0.1667, 0.1667, 0.2517], ["H", 0.3333, 0.5, 0.2517], ["H", 0.5, 0.8333, 0.2517], ["H", 0.5, 0.3333, 0.2517], ["H", 0.6667, 0.6667, 0.2517], ["H", 0.8333, 0.0, 0.2517], ["H", 0.6667, 0.1667, 0.2517], ["H", 0.8333, 0.5, 0.2517], ["H", 0.0, 0.8333, 0.2517], ["H", 0.0, 0.3333, 0.2517], ["Si", 0.78, 0.4927, 0.6422], ["O", 0.1883, 0.6763, 0.6673], ["Si", 0.5099, 0.8533, 0.9507], ["O", 0.051, 0.8825, 0.6661], ["Si", 0.5652, 0.0818, 0.6813], ["O", 0.65, 0.1698, 0.8237], ["O", 0.3557, 0.6102, 0.7923], ["O", 0.511, 0.2932, 0.9126], ["O", 0.7951, 0.0575, 0.7705], ["O", 0.9701, 0.1503, 0.9199], ["O", 0.6685, 0.1656, 0.91], ["O", 0.0051, 0.0077, 0.6204], ["Be", 0.3998, 0.0754, 0.639], ["O", 0.7423, 0.8507, 0.8949], ["O", 0.5709, 0.0647, 0.7156], ["Si", 0.9817, 0.1567, 0.953], ["Si", 0.8413, 0.3671, 0.69], ["Be", 0.915, 0.5815, 0.897], ["O", 0.5968, 0.6764, 0.671], ["Be", 0.082, 0.1286, 0.906], ["O", 0.4843, 0.0329, 0.6192], ["O", 0.4325, 0.5975, 0.7274], ["O", 0.6096, 0.9607, 0.8651], ["O", 0.7238, 0.8153, 0.8399], ["O", 0.0277, 0.1489, 0.7892], ["Be", 0.2972, 0.282, 0.9502], ["O", 0.8144, 0.1305, 0.6231], ["Be", 0.8785, 0.8454, 0.8905], ["O", 0.513, 0.837, 0.7578], ["O", 0.3134, 0.1156, 0.8736], ["O", 0.1261, 0.0939, 0.8347], ["O", 0.4822, 0.6712, 0.8674], ["Si", 0.6592, 0.2528, 0.795], ["Be", 0.9459, 0.2085, 0.7709], ["O", 0.4888, 0.9767, 0.9666], ["O", 0.1083, 0.7779, 0.7124], ["Si", 0.4119, 0.4994, 0.7966], ["O", 0.8178, 0.4012, 0.7225], ["O", 0.0104, 0.5229, 0.9657], ["O", 0.2889, 0.3587, 0.8139], ["Si", 0.1512, 0.0101, 0.861], ["O", 0.6444, 0.4701, 0.6615], ["O", 0.5464, 0.3118, 0.7922], ["O", 0.3735, 0.3936, 0.6642], ["Be", 0.3494, 0.4423, 0.7336], ["O", 0.5804, 0.5836, 0.8064], ["O", 0.1363, 0.1569, 0.667], ["Si", 0.0796, 0.381, 0.718], ["O", 0.7019, 0.2411, 0.6747], ["O", 0.512, 0.8749, 0.9175], ["O", 0.3709, 0.7951, 0.7092], ["Si", 0.654, 0.2992, 0.9258], ["O", 0.1439, 0.298, 0.9651], ["Be", 0.042, 0.4488, 0.8664], ["O", 0.3919, 0.3969, 0.8749], ["O", 0.243, 0.2257, 0.9171], ["Si", 0.7285, 0.9829, 0.6423], ["O", 0.3157, 0.6677, 0.6201], ["Si", 0.1774, 0.6747, 0.6334], ["Si", 0.9573, 0.6941, 0.8527], ["Be", 0.6083, 0.0203, 0.8345], ["O", 0.032, 0.6737, 0.9185], ["O", 0.0872, 0.0207, 0.7162], ["O", 0.0321, 0.5324, 0.6201], ["O", 0.5807, 0.1138, 0.7693], ["Si", 0.7422, 0.7202, 0.8149], ["O", 0.4345, 0.4623, 0.9628], ["O", 0.2018, 0.4934, 0.8669], ["Si", 0.1797, 0.1891, 0.8064], ["O", 0.7101, 0.3541, 0.6204], ["O", 0.9915, 0.3277, 0.7489], ["O", 0.3269, 0.1751, 0.6243], ["O", 0.1991, 0.3247, 0.7182], ["Be", 0.8148, 0.2911, 0.8933], ["O", 0.6643, 0.8477, 0.6202], ["Be", 0.8861, 0.9878, 0.7841], ["O", 0.5592, 0.9115, 0.8058], ["Si", 0.1998, 0.7048, 0.7011], ["O", 0.8668, 0.6656, 0.964], ["O", 0.6542, 0.8504, 0.7126], ["O", 0.872, 0.7027, 0.8811], ["Si", 0.4896, 0.7647, 0.7239], ["O", 0.1898, 0.3278, 0.621], ["O", 0.3197, 0.1707, 0.9659], ["Be", 0.0157, 0.9892, 0.6522], ["O", 0.8148, 0.3535, 0.7815], ["Be", 0.5286, 0.1378, 0.7367], ["O", 0.8489, 0.7722, 0.7039], ["O", 0.1463, 0.5532, 0.7185], ["Be", 0.3839, 0.5574, 0.9459], ["O", 0.3996, 0.4097, 0.7648], ["O", 0.4176, 0.0714, 0.6706], ["O", 0.8272, 0.9441, 0.6653], ["Be", 0.8697, 0.3801, 0.7508], ["O", 0.1522, 0.8121, 0.9661], ["O", 0.1088, 0.8514, 0.8493], ["Si", 0.4155, 0.2609, 0.7691], ["O", 0.1797, 0.8181, 0.62], ["O", 0.6607, 0.3175, 0.9608], ["Be", 0.4523, 0.7653, 0.7896], ["Be", 0.5985, 0.006, 0.8985], ["O", 0.8322, 0.6377, 0.622], ["O", 0.9869, 0.5693, 0.8639], ["Si", 0.6234, 0.989, 0.7742], ["Si", 0.7345, 0.8061, 0.6882], ["O", 0.8499, 0.661, 0.8254], ["Si", 0.5325, 0.5235, 0.6543], ["O", 0.9872, 0.0174, 0.9665], ["O", 0.607, 0.9742, 0.6639], ["O", 0.8509, 0.1724, 0.9669], ["Si", 0.0296, 0.8663, 0.6997], ["O", 0.6487, 0.8485, 0.9648], ["O", 0.8178, 0.832, 0.789], ["O", 0.5119, 0.5283, 0.6204], ["O", 0.7973, 0.4215, 0.9088], ["O", 0.9171, 0.3015, 0.8724], ["Si", 0.372, 0.2623, 0.8937], ["Si", 0.2547, 0.2629, 0.644], ["Si", 0.3479, 0.5255, 0.8817], ["O", 0.8903, 0.5, 0.6672], ["O", 0.2673, 0.1413, 0.7847], ["O", 0.3525, 0.5421, 0.9158], ["O", 0.4447, 0.2161, 0.7389], ["Si", 0.0152, 0.6684, 0.9515], ["Be", 0.1485, 0.162, 0.7007], ["O", 0.0367, 0.9922, 0.8864], ["Si", 0.6359, 0.8166, 0.8686], ["O", 0.9673, 0.3171, 0.6918], ["O", 0.3736, 0.6863, 0.964]]}, "definitions": "The barrier for holes is the channel's valence edge less the insulator's, and that for electrons is the insulator's conduction edge less the channel's. By our own rule, the glass's valence edge passes over one filled level for every 20 anions, which in oxides usually puts it 0.2 to 0.7 eV under the highest, and with nitrogen can put it further. Its conduction edge passes over up to as many empty levels that are spread over fewer than ten atoms.", "run_times": ["r²SCAN and HSE06 on the channel's crystal (8 atoms): 8 s on 16 vCPUs (Intel Xeon).", "melt, quench and vibrations of the glass with PET-MAD, 6 runs (125 atoms): 1,884 to 1,982 s each on 4 vCPUs (AMD EPYC).", "r²SCAN relaxation of the glass in the DFT code, 6 runs (125 atoms): 118 to 364 s each on 16 vCPUs (AMD EPYC).", "levels of the glass in the DFT code, once with HSE06 and twice with dielectric-dependent PBE0, 6 runs (125 atoms): 246 to 397 s each on 16 vCPUs (AMD EPYC, Intel Xeon).", "melt and quench of the insulator on the channel with PET-MAD, 10 runs (297 atoms): 698 to 1,826 s each on 16 vCPUs (AMD EPYC, Intel Xeon).", "r²SCAN relaxation of the stack in the DFT code, 10 runs (393 atoms): 160 to 346 s each on 16 vCPUs (AMD EPYC, Intel Xeon)."]}